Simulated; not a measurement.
{"formula": "Mg5Au4Ga4", "space_group": "I4/m", "property": "electric field gradients and quadrupole couplings", "method": {"name": "r²SCAN", "program": "dft", "known_error": "These runs use's own PAW data, which differ from the ground state's."}, "notes": ["The gradients are for atoms at rest. Vzz is the tensor's principal value of largest size. A coupling is the size of eQVzz/h, for the isotope's tabulated quadrupole moment Q (Stone, IAEA, INDC(NDS)-0833, 2021). A site's number counts its element's sites in the structure's order.", "Spin–orbit coupling is left out, which can move the gradients at and beside Au. In our tests it moved some heavy elements' by next to nothing, and Bi's in Bi₂Se₃ by over half."], "caution": "Some of these results are doubtful; see the notes after them.", "values": {"sites": {"Mg1": {"Vzz_1e21_V_per_m2": 3.07, "asymmetry": 0.0, "isotope": "25Mg", "quadrupole_coupling_size_MHz": 14.8, "highest_NQR_line_MHz": 4.43}, "Mg2": {"Vzz_1e21_V_per_m2": -0.59, "asymmetry": 0.75, "isotope": "25Mg", "quadrupole_coupling_size_MHz": 2.84, "highest_NQR_line_MHz": 0.784}, "Au": {"Vzz_1e21_V_per_m2": -3.25, "asymmetry": 0.8, "Vzz_axis": "at right angles to c", "isotope": "197Au", "quadrupole_coupling_size_MHz": 43.0, "highest_NQR_line_MHz": 23.7}, "Ga": {"Vzz_1e21_V_per_m2": 4.34, "asymmetry": 0.31, "isotope": "69Ga", "quadrupole_coupling_size_MHz": 18.0, "highest_NQR_line_MHz": 9.12}}}, "structure": {"cell": {"a": 11.004, "c": 3.991}, "sites": [["Mg", "2a", 0, 0, 0], ["Mg", "8h", 0.2964, 0.3693, 0], ["Au", "8h", 0.0626, 0.2377, 0], ["Ga", "8h", 0.1043, 0.5839, 0]], "relaxed_in": "r²SCAN", "starting_structure": "a calculated one from the Alexandria database"}, "ground_state": {"method": "r²SCAN", "program": "dft", "energy_above_hull_meV_per_atom": 78, "magnetic_order": "none"}, "notes_on_the_results": {"notes": ["At Au, a coarser mesh of k-points changes the gradient by 9%.", "By Löwdin's projections in the DFT code, Au's d orbitals hold 9.72 electrons, and dxy + dx²−y² − (dxz + dyz)/2 − dz² is +0.02, with z along the axis of Vzz. These counts move charge from anions to cations, so they compare only between sites with like neighbours, and to about 0.03 electron. A positive imbalance makes Vzz more positive, but uneven p orbitals, which aren't counted, often outweigh it.", "The gradient at Au is less sure than the known error says. Those of linear gold(I) were 11 to 38% too small, and those of square-planar gold(III) up to 1.9 mm/s off, most of all where the measured one is near zero.", "At Mg1, Mg2 and Ga, a coarser mesh of k-points may change the gradient by up to a quarter, or by 0.04 × 10²¹ V/m² where it is small."]}, "run_times": {"this_property": ["r²SCAN single point with electric field gradients (13 atoms, 768 k-points): 91 s on 4 vCPUs (Intel Xeon).", "r²SCAN single point with electric field gradients on a coarser k-mesh as a check (13 atoms, 375 k-points): 68 s on 4 vCPUs (Intel Xeon).", "r²SCAN single point (13 atoms, 375 k-points): 13 s on 16 vCPUs (Intel Xeon).", "Together these used 14 vCPU-minutes."]}}